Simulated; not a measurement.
{"formula": "CuAu2F8", "space_group": "P-1", "property": "band gap and magnetic moments under pressure", "method": {"name": "r²SCAN+rVV10, from cells of slightly less and more volume with the shape and atoms relaxed, at 0 K", "program": "dft", "known_error": "In our tests of r²SCAN on nine mostly stiff crystals without moments, the gap's dE/d ln V was on average 1.0 eV from the measured one and its dE/dP 7 meV per GPa, though a soft crystal's error per GPa can be many times that, and those tests say nothing of a magnet's slopes."}, "notes": ["Its molecules, chains or layers are only weakly bound to one another, so the modulus, and any slope per GPa, is rough.", "The slopes leave out spin–orbit coupling, which can change them.", "The remaining notes are on the crystal's structure and ground state.", "Without a U, the gap in r²SCAN+rVV10 of a compound with moments on an open d shell can be several times too narrow.", "r²SCAN+rVV10 can choose the wrong magnetic order, or give one to a crystal that really has none."], "caution": "The crystal's structure or ground state is in some doubt; see the notes after the results.", "values": {"gap_slope_with_pressure_meV_per_GPa": -49.2, "gap_slope_with_log_volume_eV": 1.81, "least_direct_gap_slope_with_log_volume_eV": 1.91, "log_moment_slope_with_log_volume": 0.11, "hydrostatic_bulk_modulus_GPa": 36.9}, "structure": {"cell": {"a": 5.362, "b": 5.16, "c": 5.606, "alpha": 84.06, "beta": 71.53, "gamma": 81.27}, "sites": [["Cu", "1a", 0, 0, 0], ["Au", "2i", 0.3525, 0.2544, 0.3249], ["F", "2i", 0.0626, 0.2495, 0.6335], ["F", "2i", 0.1114, 0.2735, 0.1198], ["F", "2i", 0.341, 0.7752, 0.981], ["F", "2i", 0.4089, 0.7532, 0.4833]], "relaxed_in": "r²SCAN+rVV10", "starting_structure": "a calculated one from the Alexandria database"}, "ground_state": {"method": "r²SCAN+rVV10", "program": "dft", "energy_above_hull_meV_per_atom": 15, "band_gap_eV": 1.02, "band_gap_with_spin_orbit_eV": 1.02, "magnetic_order": "ferromagnetic", "kind_of_order_is_decided_in_this_method": false}, "notes_on_the_results": {"notes": ["With 2% less and more volume (steps of 0.02 in ln V), and the shape and atoms relaxed, in the same magnetic order, the pressure changes by +0.81 and −0.67 GPa, which is a bulk modulus of 36.9 GPa. Each 1% of volume changes a by 0.23%, b by 0.62% and c by 0.19%, and the angles too.", "The r²SCAN+rVV10 gap changes by −37 meV when squeezed and by +35 meV when stretched, so dE/d ln V is 1.81 eV and dE/dP is −49.2 meV per GPa.", "The least direct gap changes by −40 meV when squeezed and by +37 meV when stretched, so its dE/d ln V is 1.91 eV and its dE/dP is −51.8 meV per GPa.", "The integral of the spin density's size, which is 0.10 μB per atom, changes by −0.22% when squeezed and by +0.20% when stretched, so d ln m/d ln V is 0.11. The net moment doesn't change.", "The remaining notes are on the crystal's structure and ground state.", "The crystal lies 15 meV per atom above another structure of this formula, one built by analogy with a form of AgAu₂F₈, in space group P2_1/c.", "The magnetic order is undecided, since the lowest states are too close to rank with confidence.", "The gap depends on the order: in r²SCAN+rVV10 and on the same k-points, another state, with opposed spins and no net moment, has a gap that is 0.07 eV wider."]}, "run_times": {"this_property": ["r²SCAN+rVV10 relaxation in a fixed cell, 11 runs (11 atoms, 280 k-points, spin-polarised): from 19 s (1 step) to 45 s (6 steps) on 16 vCPUs (AMD EPYC), summing to 6.1 min.", "r²SCAN+rVV10 single point with band energies, 3 runs (11 atoms, 280 k-points, spin-polarised): from 18 s (bands at 119 k-points) to 20 s (bands at 125 k-points) on 16 vCPUs (AMD EPYC), summing to 56 s.", "Together these used 1.9 vCPU-hours."]}}